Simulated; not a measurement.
{"formula": "MgCdSi2As4", "space_group": "I-4", "property": "point defect", "of": {"defect": "Fe on Mg's site"}, "method": {"name": "HSE06 supercell at one k-point, with the atoms held where r²SCAN left them after a search in PBEsol, and corrected for its size", "program": "VASP 6.6.1, with our DFT code for the band gap and the permittivities, and pydefect 0.10.1 for the correction", "known_error": "Twelve levels of V to Ni in five semiconductors, none an oxide or halide, lay 0.2 eV too near the valence band on average and up to 0.75."}, "notes": ["Charges from +4 to −4 were calculated, in a supercell of 48 atoms whose images lie 10.8 Å apart. There, at one mean-value k-point, away from Γ, VASP relaxed 46 defect structures with PBEsol, and then, with r²SCAN, the best at each charge that the defect held. A relaxation stops, often at its first step in the second functional, once it is predicted to gain under 4 meV more in the first or 8 meV in the second, and that gain is counted. One that runs out of steps may have up to 50 meV left. The size correction (after Kumagai and Oba) uses a static permittivity of 12.0 to 12.3 by axis.", "Where Fe has a partly filled d or f shell, its levels are less sure, since its structures and spins come from semilocal functionals, and a hybrid too can misplace such a shell.", "An electron that might trap itself beside it wasn't sought. Only the nearest neighbours are listed, so longer bonds may be left out.", "The remaining notes are on the crystal's structure and ground state.", "The gap in r²SCAN is typically 20 to 30% too narrow, by our tests."], "structure": {"cell": {"a": 5.913, "c": 10.823}, "sites": [["Mg", "2a", 0, 0, 0], ["Cd", "2c", 0, 0.5, 0.25], ["Si", "2b", 0, 0, 0.5], ["Si", "2d", 0, 0.5, 0.75], ["As", "8g", 0.2114, 0.2535, 0.6229]], "relaxed_in": "r²SCAN", "starting_structure": "a calculated one from the Open Quantum Materials Database"}, "values": {"host_band_gap_eV": 1.88, "stable_charges": [0, -1], "transition_levels": [{"charges": "0/-1", "above_valence_band_eV": 1.7, "below_conduction_band_eV": 0.19}]}, "ground_state": {"method": "r²SCAN", "program": "our DFT code", "energy_above_hull_meV_per_atom": 0, "magnetic_order": "none"}, "notes_on_the_results": {"notes": ["VASP then ran HSE06 on three of the defect's structures and on the perfect cell, with the atoms held. Those are the states that were stable in r²SCAN or might become so, with any other spin that lay lowest in PBEsol but that neither of the two could hold, and the hybrid hasn't tested any other charge. The valence-band top is the perfect cell's highest level, moved by r²SCAN's step from its k-point to the true top, and the gap of 1.9 eV is HSE06's by our DFT code.", "As the Fermi level rises through the gap, the defect's charge goes from 0 to −1. (0/−1) lies 1.70 eV above the valence-band top and 0.19 eV below the conduction-band bottom. No positive state was found to be stable in the gap (though the crossing (+1/0) lies only 0.07 eV inside the valence band).", "Counting from the valence-band top, the study from r²SCAN's energies, in the same gap, has (+1/0) at 0.27 eV; (0/−1) at 1.33 eV.", "At a charge of 0, with four unpaired electrons and 96% of the atoms' spin on one Fe, it has 4 As at 2.48 Å, where Mg had 4 As at 2.61 Å. At a charge of −1, with three unpaired electrons and 96% of the atoms' spin on one Fe, it has 4 As at 2.43 Å, where Mg had 4 As at 2.61 Å."]}, "run_times": {"this_property": ["Our DFT code, r²SCAN single point (8 atoms, 4×4×4 k-mesh): 8 s on 4 vCPUs (Intel Xeon 6975P-C).", "Our DFT code, HSE06 single point with band energies (8 atoms, 4×4×4 k-mesh, bands at 4 k-points): 51 s on 16 vCPUs (Intel Xeon).", "Our DFT code, r²SCAN single point with band energies (8 atoms, 5×5×5 k-mesh, bands at 4 k-points): 10 s on 4 vCPUs (Intel Xeon Platinum 8259CL).", "Our DFT code, r²SCAN DFPT Γ-point phonons, permittivity and Born charges with their ground state (8 atoms, 75 k-points, 7×7×7 k-mesh for the density and further k-points of its own for the field's response): 2.8 min on 4 vCPUs (Intel Xeon 6975P-C).", "pydefect, finite-size charge corrections, 52 runs: 1 to 4 s each on 4 vCPUs, summing to 1.9 min.", "Its runs, timed or not, include those on the perfect crystal, and the semilocal search for the defect's structures."]}}